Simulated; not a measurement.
{"formula": "Sc3MnAl3Ge2", "space_group": "P-62m", "property": "orbital make-up of the electronic states", "method": {"name": "r²SCAN, with Löwdin's projections of the states", "program": "our DFT code", "known_error": "In our tests on 61 crystals, our DFT code and VASP agreed within 0.05 eV on a centre and 1 point on a share nine times in ten, but another choice of orbitals often changes a share by 10 to 60% of itself, and typically moves a centre by 0.1 eV, or by 0.3 for an early metal's d and 0.7 for a metal's p."}, "notes": ["Our DFT code projects the states on free atoms' orbitals, made orthogonal by Löwdin's method, and our own script averages over energy, so counts and shares are approximate.", "A shell's centre is the mean energy of the middle 80% of its filled states, over all its element's atoms, and its marks are the means around their 10% and 90% points. Its count includes its share of the bonds, so a formally empty shell has one too.", "Energies are from the Fermi level, and states are counted down to −12 eV, or −17 for Sc 3d, Al 3p, Ge 4s and Ge 4p. A shell may have gaps between its marks, so its centre is a mean and needn't be a level. Weight in a distant band can pull a mark far out, and the centre too.", "Densities of states are of both spins, and are converged to about 5%, except beside narrow peaks and in dips. Those at the Fermi level are averaged over about 0.1 eV, so beside a steep edge they take in its tail.", "The rest of the states lies in shells that aren't named, such as most elements' outer s, or in no orbital, as between the atoms. Most metals' empty p shells aren't projected on, so their neighbours' counts and shares take in part of that weight.", "The d shell of Sc is wide enough to take in part of the neighbours' states, so its weight in the filled states and at the Fermi level can be too high.", "The remaining notes are on the crystal's structure and ground state.", "r²SCAN can give a metal moments that are too large, or that the real one lacks, and can choose the wrong order."], "values": {"filled_shells": {"Sc 3d": {"electrons_per_atom": 1.9, "centre_eV": -2.07, "lower_mark_eV": -5.9, "upper_mark_eV": -0.4}, "Mn 3d": {"electrons_per_atom": 5.9, "centre_eV": -2.36, "lower_mark_eV": -3.7, "upper_mark_eV": -0.7}, "Al 3p": {"electrons_per_atom": 2.4, "centre_eV": -3.53, "lower_mark_eV": -8.4, "upper_mark_eV": -1.0}, "Ge 4s": {"electrons_per_atom": 1.3, "centre_eV": -9.23, "lower_mark_eV": -10.6, "upper_mark_eV": -4.4}, "Ge 4p": {"electrons_per_atom": 3.2, "centre_eV": -3.21, "lower_mark_eV": -6.0, "upper_mark_eV": -1.2}}, "states_at_the_fermi_level_per_eV_per_atom": 0.48, "mean_states_per_eV_per_atom_in_ranges_from_the_fermi_level": {"−1.5 to 0 eV": 0.48, "−0.3 to 0 eV": 0.43, "0 to 0.3 eV": 0.29, "0 to 1.5 eV": 0.62}, "shares_at_the_fermi_level_percent": {"Sc 3d": 43, "Mn 3d": 26, "Al 3p": 10, "Ge 4p": 9, "Ge 4s": 1, "the rest": 11}, "states_at_the_fermi_level_per_eV_per_atom_of_its_element": {"Sc 3d": 0.63, "Mn 3d": 1.11, "Al 3p": 0.15, "Ge 4s": 0.011, "Ge 4p": 0.2}}, "structure": {"cell": {"a": 6.706, "c": 4.023}, "sites": [["Sc", "3f", 0.4153, 0, 0], ["Mn", "1a", 0, 0, 0], ["Al", "3g", 0.7616, 0, 0.5], ["Ge", "2d", "1/3", "2/3", 0.5]], "relaxed_in": "r²SCAN", "starting_structure": "a calculated one from the Alexandria database"}, "ground_state": {"method": "r²SCAN", "program": "our DFT code", "energy_above_hull_meV_per_atom": 0, "magnetic_order": "antiferromagnetic"}, "notes_on_the_results": {"notes": ["Within 1.5 eV of the Fermi level the density of states, per eV and atom and averaged over about 0.1 eV, is highest (0.98) at +1.15 eV. Within 1.5 eV of the Fermi level it is lowest (0.12) at +0.40 eV."]}, "run_times": {"this_property": ["Our DFT code, r²SCAN single point with density of states (18 atoms, 180 k-points, 1,152-point k-mesh for the density of states, spin-polarised): 68 s on 16 vCPUs (AMD EPYC)."]}}